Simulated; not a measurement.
{"series": "Responses to fields and strains: Wurtzites with 4 La on cation sites, in a cell of 48 formula units, as a film at 0% strain", "what_changes": "the host", "about": "These values are gathered from the members' own records, and the series may have further members that aren't given here. A pair of members is compared in the methods that have both. The methods disagree on it if two put it in opposite orders, each by more than any stated margin, and it's otherwise too close to tell if one is within that margin. Signs are counted likewise. A percentage is null where the mean size is within the margin. Agreement between methods doesn't show that they're right.", "quantities": [{"quantity": "the wurtzite phase's static permittivity along c", "methods_and_checks": [{"for": ["AlN", "Al0.75Sc0.25N", "Al0.67Sc0.33N"], "about": "DFT, for one domain at 0 K, from structures that the learned potential PET-MAD proposed. Each functional has its own relaxations. Against measurements, the static permittivity of stress-free cells in r²SCAN+rVV10 had errors of −35 to +15% (9 values) in AlN and its alloys."}, {"for": ["GaN"], "about": "DFT, for one domain at 0 K, from structures that the learned potential PET-MAD proposed. Each functional has its own relaxations. Against measurements, the static permittivity of stress-free cells in r²SCAN+rVV10 had errors of +0 to +1% (2 values) in GaN."}], "members": [{"member": "AlN", "r²SCAN+rVV10": 11.33, "r²SCAN": 11.35, "PBEsol": 12.11, "LDA": 11.85}, {"member": "GaN", "r²SCAN+rVV10": 12.43, "r²SCAN": 12.54, "PBEsol": 13.23, "LDA": 12.72}, {"member": "Al0.75Sc0.25N", "r²SCAN+rVV10": 14.72, "r²SCAN": 14.78, "PBEsol": 15.78, "LDA": 15.56}, {"member": "Al0.67Sc0.33N", "r²SCAN+rVV10": 15.11, "r²SCAN": 15.14, "PBEsol": 16.21, "LDA": 16.01}], "agreement": {"margin": 0.05, "all methods": {"on_each_member's_sign": {"agree": 4, "disagree": 0}, "on_each_pair's_order": {"agree": 6, "disagree": 0}}, "r²SCAN against r²SCAN+rVV10": {"on_each_member's_sign": {"agree": 4, "disagree": 0}, "on_each_pair's_order": {"agree": 6, "disagree": 0}, "mean_difference": 0.055, "mean_absolute_difference_as_percent_of_the_mean_size": 0.4, "mean_absolute_difference_in_changes_between_members_as_percent_of_their_mean_size": 2.2}, "PBEsol against r²SCAN+rVV10": {"on_each_member's_sign": {"agree": 4, "disagree": 0}, "on_each_pair's_order": {"agree": 6, "disagree": 0}, "mean_difference": 0.935, "mean_absolute_difference_as_percent_of_the_mean_size": 7.0, "mean_absolute_difference_in_changes_between_members_as_percent_of_their_mean_size": 9.0}, "LDA against r²SCAN+rVV10": {"on_each_member's_sign": {"agree": 4, "disagree": 0}, "on_each_pair's_order": {"agree": 6, "disagree": 0}, "mean_difference": 0.638, "mean_absolute_difference_as_percent_of_the_mean_size": 4.8, "mean_absolute_difference_in_changes_between_members_as_percent_of_their_mean_size": 15.8}}}, {"quantity": "the wurtzite phase's e33, in C/m²", "methods_and_checks": [{"for": ["AlN", "Al0.75Sc0.25N", "Al0.67Sc0.33N"], "about": "DFT, for one domain at 0 K, from structures that the learned potential PET-MAD proposed. Each functional has its own relaxations. Against measurements, the constants e of stress-free cells in r²SCAN+rVV10 had errors of −13 to +24% (14 values) in AlN and its alloys."}, {"for": ["GaN"], "about": "DFT, for one domain at 0 K, from structures that the learned potential PET-MAD proposed. Each functional has its own relaxations. This quantity wasn't checked against measurements in GaN."}], "members": [{"member": "AlN", "r²SCAN+rVV10": 1.5, "r²SCAN": 1.45, "PBEsol": 1.61, "LDA": 1.68}, {"member": "GaN", "r²SCAN+rVV10": 0.92, "r²SCAN": 0.86, "PBEsol": 0.93, "LDA": 0.99}, {"member": "Al0.75Sc0.25N", "r²SCAN+rVV10": 2.26, "r²SCAN": 2.2, "PBEsol": 2.44, "LDA": 2.54}, {"member": "Al0.67Sc0.33N", "r²SCAN+rVV10": 2.4, "r²SCAN": 2.32, "PBEsol": 2.55, "LDA": 2.66}], "agreement": {"margin": 0.015, "all methods": {"on_each_member's_sign": {"agree": 4, "disagree": 0}, "on_each_pair's_order": {"agree": 6, "disagree": 0}}, "r²SCAN against r²SCAN+rVV10": {"on_each_member's_sign": {"agree": 4, "disagree": 0}, "on_each_pair's_order": {"agree": 6, "disagree": 0}, "mean_difference": -0.0625, "mean_absolute_difference_as_percent_of_the_mean_size": 3.5, "mean_absolute_difference_in_changes_between_members_as_percent_of_their_mean_size": 1.7}, "PBEsol against r²SCAN+rVV10": {"on_each_member's_sign": {"agree": 4, "disagree": 0}, "on_each_pair's_order": {"agree": 6, "disagree": 0}, "mean_difference": 0.113, "mean_absolute_difference_as_percent_of_the_mean_size": 6.4, "mean_absolute_difference_in_changes_between_members_as_percent_of_their_mean_size": 10.6}, "LDA against r²SCAN+rVV10": {"on_each_member's_sign": {"agree": 4, "disagree": 0}, "on_each_pair's_order": {"agree": 6, "disagree": 0}, "mean_difference": 0.198, "mean_absolute_difference_as_percent_of_the_mean_size": 11.2, "mean_absolute_difference_in_changes_between_members_as_percent_of_their_mean_size": 13.7}}}, {"quantity": "the wurtzite phase's d33 with its plane clamped, in pm/V", "methods_and_checks": [{"for": ["AlN", "Al0.75Sc0.25N", "Al0.67Sc0.33N"], "about": "DFT, for one domain at 0 K, from structures that the learned potential PET-MAD proposed. Each functional has its own relaxations. Against measurements, the constants d of stress-free cells in r²SCAN+rVV10 had errors of −22 to +28% (9 values) in AlN and its alloys."}, {"for": ["GaN"], "about": "DFT, for one domain at 0 K, from structures that the learned potential PET-MAD proposed. Each functional has its own relaxations. This quantity wasn't checked against measurements in GaN."}], "members": [{"member": "AlN", "r²SCAN+rVV10": 4.46, "r²SCAN": 4.32, "PBEsol": 5.19, "LDA": 5.15}, {"member": "GaN", "r²SCAN+rVV10": 2.73, "r²SCAN": 2.57, "PBEsol": 2.93, "LDA": 2.92}, {"member": "Al0.75Sc0.25N", "r²SCAN+rVV10": 9.66, "r²SCAN": 9.45, "PBEsol": 11.58, "LDA": 11.5}, {"member": "Al0.67Sc0.33N", "r²SCAN+rVV10": 11.22, "r²SCAN": 10.92, "PBEsol": 13.16, "LDA": 13.11}], "agreement": {"margin": 0.05, "all methods": {"on_each_member's_sign": {"agree": 4, "disagree": 0}, "on_each_pair's_order": {"agree": 6, "disagree": 0}}, "r²SCAN against r²SCAN+rVV10": {"on_each_member's_sign": {"agree": 4, "disagree": 0}, "on_each_pair's_order": {"agree": 6, "disagree": 0}, "mean_difference": -0.203, "mean_absolute_difference_as_percent_of_the_mean_size": 2.9, "mean_absolute_difference_in_changes_between_members_as_percent_of_their_mean_size": 1.7}, "PBEsol against r²SCAN+rVV10": {"on_each_member's_sign": {"agree": 4, "disagree": 0}, "on_each_pair's_order": {"agree": 6, "disagree": 0}, "mean_difference": 1.2, "mean_absolute_difference_as_percent_of_the_mean_size": 17.1, "mean_absolute_difference_in_changes_between_members_as_percent_of_their_mean_size": 20.9}, "LDA against r²SCAN+rVV10": {"on_each_member's_sign": {"agree": 4, "disagree": 0}, "on_each_pair's_order": {"agree": 6, "disagree": 0}, "mean_difference": 1.15, "mean_absolute_difference_as_percent_of_the_mean_size": 16.4, "mean_absolute_difference_in_changes_between_members_as_percent_of_their_mean_size": 20.4}}}, {"quantity": "the wurtzite phase's thickness coupling kt², in %", "methods_and_checks": [{"for": ["AlN", "Al0.75Sc0.25N", "Al0.67Sc0.33N"], "about": "DFT, for one domain at 0 K, from structures that the learned potential PET-MAD proposed. Each functional has its own relaxations. Against measurements, the coupling of stress-free cells in r²SCAN+rVV10 had errors of −4 to +94% (7 values) in AlN and its alloys."}, {"for": ["GaN"], "about": "DFT, for one domain at 0 K, from structures that the learned potential PET-MAD proposed. Each functional has its own relaxations. This quantity wasn't checked against measurements in GaN."}], "members": [{"member": "AlN", "r²SCAN+rVV10": 6.3, "r²SCAN": 5.9, "PBEsol": 7.2, "LDA": 7.6}, {"member": "GaN", "r²SCAN+rVV10": 2.2, "r²SCAN": 1.9, "PBEsol": 2.3, "LDA": 2.5}, {"member": "Al0.75Sc0.25N", "r²SCAN+rVV10": 14.4, "r²SCAN": 13.7, "PBEsol": 16.8, "LDA": 17.5}, {"member": "Al0.67Sc0.33N", "r²SCAN+rVV10": 16.7, "r²SCAN": 15.9, "PBEsol": 18.9, "LDA": 19.7}], "agreement": {"margin": 0.15, "all methods": {"on_each_member's_sign": {"agree": 4, "disagree": 0}, "on_each_pair's_order": {"agree": 6, "disagree": 0}}, "r²SCAN against r²SCAN+rVV10": {"on_each_member's_sign": {"agree": 4, "disagree": 0}, "on_each_pair's_order": {"agree": 6, "disagree": 0}, "mean_difference": -0.55, "mean_absolute_difference_as_percent_of_the_mean_size": 5.6, "mean_absolute_difference_in_changes_between_members_as_percent_of_their_mean_size": 3.5}, "PBEsol against r²SCAN+rVV10": {"on_each_member's_sign": {"agree": 4, "disagree": 0}, "on_each_pair's_order": {"agree": 6, "disagree": 0}, "mean_difference": 1.4, "mean_absolute_difference_as_percent_of_the_mean_size": 14.1, "mean_absolute_difference_in_changes_between_members_as_percent_of_their_mean_size": 15.9}, "LDA against r²SCAN+rVV10": {"on_each_member's_sign": {"agree": 4, "disagree": 0}, "on_each_pair's_order": {"agree": 6, "disagree": 0}, "mean_difference": 1.92, "mean_absolute_difference_as_percent_of_the_mean_size": 19.4, "mean_absolute_difference_in_changes_between_members_as_percent_of_their_mean_size": 19.6}}}, {"quantity": "the wurtzite phase's C33, in GPa", "methods_and_checks": [{"for": ["AlN", "Al0.75Sc0.25N", "Al0.67Sc0.33N"], "about": "DFT, for one domain at 0 K, from structures that the learned potential PET-MAD proposed. Each functional has its own relaxations. Against measurements, the stiffness of stress-free cells in r²SCAN+rVV10 had errors of −16 to +14% (19 values) in AlN and its alloys."}, {"for": ["GaN"], "about": "DFT, for one domain at 0 K, from structures that the learned potential PET-MAD proposed. Each functional has its own relaxations. Against measurements, the stiffness of stress-free cells in r²SCAN+rVV10 had errors of −2 to +5% (5 values) in GaN."}], "members": [{"member": "AlN", "r²SCAN+rVV10": 337.0, "r²SCAN": 336.0, "PBEsol": 310.0, "LDA": 325.0}, {"member": "GaN", "r²SCAN+rVV10": 337.0, "r²SCAN": 333.0, "PBEsol": 316.0, "LDA": 339.0}, {"member": "Al0.75Sc0.25N", "r²SCAN+rVV10": 234.0, "r²SCAN": 233.0, "PBEsol": 211.0, "LDA": 221.0}, {"member": "Al0.67Sc0.33N", "r²SCAN+rVV10": 213.0, "r²SCAN": 213.0, "PBEsol": 193.0, "LDA": 203.0}], "agreement": {"margin": 1.5, "all methods": {"on_each_member's_sign": {"agree": 4, "disagree": 0}, "on_each_pair's_order": {"agree": 5, "disagree": 1}}, "r²SCAN against r²SCAN+rVV10": {"on_each_member's_sign": {"agree": 4, "disagree": 0}, "on_each_pair's_order": {"agree": 5, "disagree": 0, "too_close_to_tell": 1}, "mean_difference": -1.5, "mean_absolute_difference_as_percent_of_the_mean_size": 0.5, "mean_absolute_difference_in_changes_between_members_as_percent_of_their_mean_size": 2.5}, "PBEsol against r²SCAN+rVV10": {"on_each_member's_sign": {"agree": 4, "disagree": 0}, "on_each_pair's_order": {"agree": 5, "disagree": 0, "too_close_to_tell": 1}, "mean_difference": -22.8, "mean_absolute_difference_as_percent_of_the_mean_size": 8.1, "mean_absolute_difference_in_changes_between_members_as_percent_of_their_mean_size": 4.8}, "LDA against r²SCAN+rVV10": {"on_each_member's_sign": {"agree": 4, "disagree": 0}, "on_each_pair's_order": {"agree": 5, "disagree": 0, "too_close_to_tell": 1}, "mean_difference": -8.25, "mean_absolute_difference_as_percent_of_the_mean_size": 3.3, "mean_absolute_difference_in_changes_between_members_as_percent_of_their_mean_size": 9.9}}}]}